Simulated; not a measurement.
{"formula": "Na5Li3Ti2S8", "space_group": "C2/c", "property": "elastic stiffness", "method": {"name": "r²SCAN, from the stresses under strains of about 1% with the atoms relaxed, at 0 K", "program": "dft", "known_error": "In our tests of r²SCAN on semiconductors and insulators without moments, the bulk modulus was typically 6% from the measured one (167 crystals), and the shear modulus 4%, mostly too high (57)."}, "notes": ["The constants are the independent ones, in Voigt's notation, with x along a and y in the plane of a and b.", "The first three moduli are a polycrystal's, as Hill's means of Reuss's and Voigt's bounds, and they give the sound speeds and the Debye temperature. The hydrostatic bulk modulus is a single crystal's, in the limit of zero pressure. The minimum conductivity is Cahill's estimate of what vibrations alone would carry in the same solid fully disordered, at high temperature, and isn't the crystal's.", "An elastically stable crystal can still have unstable vibrations.", "The remaining notes are on the crystal's structure and ground state.", "The gap in r²SCAN is typically 20 to 30% too narrow, by our tests."], "structure": {"cell": {"a": 17.586, "b": 9.64, "c": 12.101, "beta": 133.39}, "sites": [["Na", "4e", 0, 0.5082, 0.25], ["Na", "8f", 0.0998, 0.0139, 0.7345], ["Na", "8f", 0.1476, 0.2541, 0.5169], ["Li", "4c", 0.25, 0.25, 0], ["Li", "8f", 0.193, 0.4986, 0.7589], ["Ti", "8f", 0.0838, 0.2649, 0.0326], ["S", "8f", 0.0859, 0.2965, 0.6766], ["S", "8f", 0.1147, 0.2802, 0.2487], ["S", "8f", 0.1287, 0.0537, 0.0075], ["S", "8f", 0.1789, 0.4374, 0.0502]], "relaxed_in": "r²SCAN", "starting_structure": "a calculated one from the Materials Project"}, "values": {"bulk_modulus_GPa": 31.7, "shear_modulus_GPa": 17.4, "young_modulus_GPa": 44.2, "poisson_ratio": 0.27, "elastically_stable": true, "elastic_constants_GPa": {"C11": 57.8, "C12": 16.0, "C13": 19.8, "C22": 62.0, "C23": 23.0, "C33": 48.5, "C44": 23.6, "C55": 14.6, "C66": 14.9, "C15": -1.7, "C25": 0.7, "C35": 2.7, "C46": 1.6}, "density_g_per_cm3": 2.17, "hydrostatic_bulk_modulus_GPa": 31.6, "bulk_modulus_bounds_GPa": [31.6, 31.8], "shear_modulus_bounds_GPa": [16.9, 17.9], "universal_anisotropy_index": 0.3, "bulk_over_shear_modulus": 1.82, "young_moduli_along_x_y_z_GPa": [48.3, 50.2, 35.8], "linear_compressibilities_along_x_y_z_per_TPa": [10.6, 8.9, 12.1], "longitudinal_sound_speed_km_per_s": 5.03, "transverse_sound_speed_km_per_s": 2.83, "mean_sound_speed_km_per_s": 3.15, "debye_temperature_K": 341, "minimum_lattice_thermal_conductivity_W_per_m_K": 0.79}, "ground_state": {"method": "r²SCAN", "program": "dft", "energy_above_hull_meV_per_atom": 0, "magnetic_order": "none"}, "run_times": {"this_property": ["r²SCAN relaxation in a fixed cell for the elastic constants, 9 runs (36 atoms, 3×3×3 k-mesh): from 18 s (3 steps) to 43 s (4 steps) on 16 vCPUs (AMD EPYC), summing to 4.2 min."]}}